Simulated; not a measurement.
{"material": "amorphous Sn₅₈Zn₃₀In₁₂ oxide", "family": "amorphous oxide semiconductors", "design": {"base": "Sn", "second": "In", "second_percent": 12, "third": "Zn", "third_percent": 30, "fourth": null, "fourth_percent": 0}, "nominal_atomic_percent": {"In": 4.55, "O": 62.12, "Sn": 21.97, "Zn": 11.36}, "method": "One cell of this glass, which learned potentials quenched from the melt and DFT then relaxed. One cell's values scatter about the glass's. Springs kept the hot anions from pairing. So fast a quench leaves more disorder than a real glass has, and the composition may really crystallise or unmix. VASP then calculated the cells in r²SCAN+rVV10 at one k-point, without spin. A cell counts as relaxed if no force is over 0.15 eV/Å. A learned potential proposes how the ions follow a strain or a field, and directions in which it slides are pinned. That can leave one cell's modulus a fifth too high. The moduli are Voigt's averages, an upper bound. Neighbours are counted within 1.32 times the cation's usual distance to its three nearest anions, and their means are over the cations. The mean bond length averages each kind of bond's median. The formation energy is from the elements' crystals and molecules, whose runs had their own cutoff and k-meshes, with no correction. The electrons' responses are plain r²SCAN's. ε∞ is from our DFT code, by perturbation theory on a 3×3×3 mesh, with the cells as VASP had relaxed them. The ions' part of κ is VASP's, with Born charges from a finite field at one k-point. The spectrum is VASP's, of independent electrons on a 3×3×3 mesh, with the empty bands raised by HSE06's shift. Tauc's line is fitted where α is 30,000 to 200,000 per cm, and no gap is given where it ends well below the cells' lowest transitions. The index is at 633 nm, from our DFT code's ε∞, with that spectrum's dispersion.", "check_against_measurements": {"summary": "Against measurements on dense films and bulk glasses of oxides and oxynitrides, this method's mean error, and its root-mean-square error in a change, were: density 1% low and 5% (45 cases); Young's modulus 18% low and 21% (29 cases); index 1% high and 3% (34 cases); dielectric constant κ 3% low and 37% (76 cases); Tauc gap 13% low and 23% (31 cases, and 1 with no value). Over amorphous materials of all sorts, they were 1% high and 2% for 50 bond lengths, and 1% high and 13% for 53 coordination numbers. No formation energy or thermal conductivity was compared. Those cases had ε∞ from VASP's finite field at one k-point, so the index and κ with our DFT code's ε∞ haven't been compared with measurements.", "properties": {"density": {"bar": "met", "least_change_taken_as_resolved": "12%"}, "Young's modulus": {"bar": "missed, with an error in a change of 21% (23% among films), against a bar of 11% and 64% for predicting no change", "least_change_taken_as_resolved": "26%"}, "refractive index": {"bar": "missed, with an error in a change of 4.1% among films, against a bar of 3.5% and 19% for predicting no change", "least_change_taken_as_resolved": "7%"}, "dielectric constant κ": {"bar": "missed, with an error in a change of 37% (45% among films), against a bar of 15% and 90% for predicting no change", "least_change_taken_as_resolved": "57%"}, "mean bond length": {"bar": "missed, with an error in a change of 2.7% among films, against a bar of 2% and 22% for predicting no change", "least_change_taken_as_resolved": "4%"}, "mean coordination number": {"bar": "missed, with an error in a change of 13% (15% among films), against a bar of 10% and 69% for predicting no change", "least_change_taken_as_resolved": "17%"}}}, "atoms_in_the_cell": {"In": 4, "O": 62, "Sn": 22, "Zn": 12}, "density_g_per_cm3": 6.571, "mean_coordination": 5.5, "mean_bond_length_angstrom": 2.073, "formation_energy_ev_per_atom": -1.728, "static_dielectric_constant": 17.03, "refractive_index": 2.165, "electronic_dielectric_constant": 4.428, "hse06_gap_between_levels_at_gamma_ev": 2.325, "failures": ["It gave no elastic constants. They came out unstable, which this method's noise can cause."], "structure_from_the_learned_potential": {"cubic_cell_side_angstrom": 10.716, "positions_angstrom": {"In": [[6.238, 7.778, 9.633], [4.317, 6.184, 3.048], [0.65, 4.325, 3.059], [9.804, 8.441, 3.88]], "O": [[0.745, 4.788, 5.305], [7.027, 4.937, 2.22], [3.864, 3.982, 6.76], [4.646, 6.657, 8.471], [9.353, 8.775, 7.288], [5.369, 2.929, 1.846], [1.729, 0.654, 9.874], [2.78, 10.117, 2.998], [7.839, 8.922, 4.645], [6.957, 5.915, 10.362], [5.234, 5.018, 4.433], [9.326, 4.419, 3.535], [0.837, 2.546, 7.305], [7.569, 3.469, 10.275], [9.748, 5.696, 9.369], [8.103, 8.856, 10.008], [1.058, 0.054, 6.991], [10.3, 0.961, 1.265], [4.902, 8.178, 3.259], [1.54, 5.893, 0.418], [2.068, 3.363, 10.581], [9.013, 6.609, 5.46], [2.468, 7.165, 3.175], [5.048, 2.218, 4.338], [10.219, 7.822, 0.325], [8.908, 3.899, 7.388], [4.722, 3.291, 9.968], [1.751, 5.224, 8.397], [0.904, 7.908, 8.438], [5.787, 8.583, 0.845], [7.352, 0.893, 5.051], [2.648, 1.595, 5.285], [4.666, 0.377, 0.226], [8.278, 7.479, 2.465], [5.694, 10.564, 2.729], [9.639, 2.484, 5.296], [7.395, 3.736, 5.316], [1.049, 2.304, 3.494], [7.887, 2.197, 2.394], [3.116, 6.628, 6.162], [2.772, 4.327, 2.931], [4.522, 5.688, 1.057], [0.273, 9.265, 2.167], [4.172, 9.962, 5.606], [7.926, 0.729, 10.706], [7.845, 6.848, 8.153], [10.537, 0.127, 4.2], [5.86, 7.361, 5.996], [0.917, 8.336, 5.017], [10.22, 2.733, 9.718], [2.729, 1.562, 1.735], [9.047, 0.882, 7.767], [3.672, 1.498, 8.316], [10.711, 6.46, 2.748], [3.212, 9.011, 8.121], [6.502, 1.634, 7.738], [6.217, 4.54, 7.715], [6.553, 9.199, 7.905], [2.642, 8.673, 0.511], [10.414, 10.01, 9.587], [10.027, 4.243, 1.08], [8.38, 10.01, 2.361]], "Sn": [[4.992, 5.634, 6.413], [3.292, 1.75, 10.384], [7.738, 7.946, 6.424], [8.021, 2.089, 6.513], [8.888, 5.693, 2.043], [7.924, 4.928, 8.81], [0.562, 4.533, 9.927], [2.7, 7.007, 8.146], [6.794, 8.79, 2.784], [9.367, 9.833, 0.624], [9.632, 7.804, 9.079], [9.328, 4.64, 5.522], [8.98, 2.411, 0.613], [1.077, 0.431, 2.506], [1.223, 7.554, 1.487], [5.952, 4.384, 0.522], [5.026, 2.902, 7.999], [0.154, 1.115, 8.633], [4.168, 9.607, 1.555], [0.649, 1.517, 5.514], [6.511, 3.427, 3.558], [3.263, 2.429, 3.507]], "Zn": [[3.089, 0.304, 6.911], [0.453, 8.974, 6.738], [4.875, 8.86, 7.041], [6.31, 1.097, 1.267], [8.682, 0.824, 3.654], [7.581, 10.681, 8.791], [5.535, 0.334, 4.725], [1.922, 4.05, 6.853], [1.538, 6.519, 4.913], [1.86, 9.472, 9.564], [3.027, 8.828, 4.422], [2.975, 4.667, 0.871]]}}, "structure_relaxed_by_dft": {"cubic_cell_side_angstrom": 10.7, "positions_angstrom": {"In": [[6.224, 7.766, 9.637], [4.308, 6.19, 3.026], [0.63, 4.311, 3.04], [9.794, 8.417, 3.907]], "O": [[0.746, 4.77, 5.276], [7.04, 4.918, 2.194], [3.876, 3.956, 6.724], [4.659, 6.622, 8.502], [9.368, 8.76, 7.3], [5.356, 2.93, 1.837], [1.727, 0.645, 9.871], [2.752, 10.098, 2.992], [7.832, 8.968, 4.684], [7.016, 5.925, 10.386], [5.236, 5.021, 4.404], [9.29, 4.458, 3.498], [0.829, 2.53, 7.294], [7.554, 3.46, 10.239], [9.76, 5.675, 9.304], [8.071, 8.853, 9.99], [1.063, 0.038, 6.985], [10.266, 0.965, 1.264], [4.879, 8.18, 3.298], [1.554, 5.912, 0.359], [2.059, 3.352, 10.581], [9.03, 6.636, 5.469], [2.456, 7.152, 3.151], [5.036, 2.238, 4.338], [10.092, 7.706, 0.384], [8.909, 3.907, 7.357], [4.717, 3.294, 9.953], [1.768, 5.181, 8.365], [0.919, 7.872, 8.47], [5.78, 8.559, 0.877], [7.329, 0.943, 5.036], [2.635, 1.614, 5.272], [4.656, 0.365, 0.224], [8.222, 7.447, 2.586], [5.669, 10.57, 2.742], [9.624, 2.482, 5.258], [7.384, 3.77, 5.312], [1.032, 2.295, 3.47], [7.882, 2.2, 2.393], [3.123, 6.604, 6.173], [2.762, 4.334, 2.915], [4.53, 5.701, 1.031], [0.249, 9.256, 2.126], [4.156, 9.962, 5.604], [7.905, 0.737, 10.685], [7.828, 6.84, 8.146], [10.53, 0.101, 4.193], [5.869, 7.341, 5.992], [0.945, 8.317, 5.019], [10.203, 2.714, 9.697], [2.741, 1.548, 1.726], [9.044, 0.877, 7.745], [3.67, 1.493, 8.314], [10.696, 6.459, 2.749], [3.22, 8.969, 8.106], [6.505, 1.634, 7.733], [6.215, 4.532, 7.715], [6.546, 9.195, 7.873], [2.639, 8.656, 0.52], [10.405, 9.959, 9.617], [10.017, 4.249, 1.053], [8.343, 9.997, 2.368]], "Sn": [[5.003, 5.611, 6.383], [3.292, 1.75, 10.376], [7.734, 7.964, 6.44], [8.022, 2.111, 6.507], [8.878, 5.738, 1.962], [7.929, 4.923, 8.79], [0.57, 4.51, 9.888], [2.714, 6.962, 8.169], [6.767, 8.792, 2.835], [9.311, 9.821, 0.634], [9.619, 7.787, 9.087], [9.316, 4.657, 5.484], [8.962, 2.414, 0.61], [1.066, 0.433, 2.485], [1.204, 7.539, 1.474], [5.954, 4.388, 0.516], [5.023, 2.896, 7.99], [0.157, 1.09, 8.627], [4.16, 9.596, 1.571], [0.639, 1.5, 5.506], [6.517, 3.429, 3.547], [3.26, 2.442, 3.489]], "Zn": [[3.084, 0.32, 6.896], [0.49, 8.924, 6.756], [4.865, 8.837, 7.014], [6.295, 1.101, 1.271], [8.682, 0.833, 3.658], [7.552, 10.678, 8.762], [5.517, 0.353, 4.741], [1.93, 4.02, 6.804], [1.56, 6.491, 4.892], [1.898, 9.454, 9.547], [2.986, 8.83, 4.436], [2.975, 4.681, 0.852]]}}, "run_times": ["r²SCAN response to a field in our DFT code, 4 runs (98 to 103 atoms): 27 to 31 s each on one H100."]}